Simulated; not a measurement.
{"formula": "PdP3O9", "space_group": "P-1", "property": "dielectric response", "method": {"name": "r²SCAN finite displacements for the vibrations and the Born charges, by forces and Berry phases, and HSE06 perturbation theory for the electronic permittivity, at 0 K, in its magnetic order", "program": "dft", "known_error": "In our tests of this method on magnetic insulators in which HSE06 gave a value, most of them with a U, the electronic permittivity was typically 5% from the measured one (12 crystals, whose mean errors reached 10%), and the static one typically 7% (15, many measured at room temperature, whose mean errors reached 21%), but no tested crystal had a moment on a 4d or 5d metal."}, "notes": ["Perturbation theory here doesn't take r²SCAN with spin, so the electronic permittivity is HSE06's, on the same structure.", "The indices and the reflectance, at normal incidence, hold well below the gap and above the vibrations, and the polarisability is by Clausius and Mossotti's relation. A single permittivity is a mean over directions, and the single index and the reflectance follow from the mean electronic permittivity. The principal indices are listed lowest first, and the birefringence is their spread.", "Tensors have x along a and y in the plane of a and b, and a Born tensor is that of the atom at its site's listed position, with a row for each direction of the field. An element's sites are numbered in the structure's order.", "The listed frequencies are harmonic, at Γ and transverse, with each degenerate set given once. Stability away from Γ wasn't calculated.", "The remaining notes are on the crystal's structure and ground state.", "r²SCAN can choose the wrong magnetic order, or give one to a crystal that really has none."], "caution": "Some of these results are doubtful; see the notes after them.", "values": {"static_permittivity": 5.27, "electronic_permittivity": 2.91, "ionic_permittivity": 2.36, "refractive_index": 1.71, "principal_refractive_indices": [1.61, 1.732, 1.771], "birefringence": 0.161, "reflectance_below_the_gap": 0.068, "electronic_polarisability_Å3_per_formula_unit": 16.9, "static_permittivity_tensor": [[5.69, -0.01, -0.07], [-0.01, 4.74, -0.1], [-0.07, -0.1, 5.37]], "electronic_permittivity_tensor": [[3.12, 0, -0.05], [0, 2.59, 0.02], [-0.05, 0.02, 3.02]], "born_charges_e": [{"site": "Pd1", "mean": 2.85, "tensor": [[3.28, 0.41, -0.3], [0.31, 2.0, 0.22], [0.22, 0.5, 3.28]]}, {"site": "Pd2", "mean": 2.9, "tensor": [[3.62, -0.5, -0.13], [-0.41, 1.91, 0.15], [-0.45, -0.02, 3.16]]}, {"site": "P1", "mean": 4.01, "tensor": [[3.83, 0.37, -0.06], [-0.28, 3.08, 1.85], [-0.33, 0.38, 5.11]]}, {"site": "P2", "mean": 4.17, "tensor": [[4.68, -0.49, 0.84], [0.49, 3.68, -1.27], [-1.09, 0.41, 4.16]]}, {"site": "P3", "mean": 4.23, "tensor": [[4.66, 0.48, -0.72], [-0.4, 4.32, -0.4], [1.0, -1.19, 3.72]]}, {"site": "O1", "mean": -1.55, "tensor": [[-1.09, -0.24, -0.63], [-0.39, -1.04, -1.23], [-0.73, -0.63, -2.51]]}, {"site": "O2", "mean": -1.6, "tensor": [[-1.3, -0.02, 0.9], [0.41, -0.76, -1.02], [1.13, -0.24, -2.74]]}, {"site": "O3", "mean": -1.64, "tensor": [[-2.74, -0.19, 0.56], [-0.47, -0.76, 0.45], [1.21, 0.12, -1.41]]}, {"site": "O4", "mean": -1.65, "tensor": [[-2.78, 0.56, -0.29], [0.78, -1.03, 0.41], [-1.11, 0.54, -1.14]]}, {"site": "O5", "mean": -1.54, "tensor": [[-2.1, 0.07, -1.07], [0.13, -0.88, 0.35], [-0.53, -0.05, -1.63]]}, {"site": "O6", "mean": -1.54, "tensor": [[-2.06, -0.51, 0.94], [-0.31, -1.07, 0.31], [0.4, 0.36, -1.48]]}, {"site": "O7", "mean": -1.81, "tensor": [[-1.46, -1.0, -0.42], [-0.76, -2.29, -0.89], [-0.45, -0.75, -1.69]]}, {"site": "O8", "mean": -2.18, "tensor": [[-1.28, 0, 0.03], [-0.07, -2.98, 1.78], [0.16, 1.65, -2.29]]}, {"site": "O9", "mean": -1.79, "tensor": [[-1.8, 1.01, 0.13], [0.91, -2.23, -0.52], [0.45, -0.83, -1.33]]}], "infrared_active_frequencies_cm-1": [100, 122, 127, 162, 170, 174, 183, 193, 226, 246, 269, 281, 286, 326, 344, 372, 377, 400, 426, 463, 483, 512, 531, 550, 566, 587, 621, 675, 744, 766, 924, 996, 1008, 1073, 1090, 1099, 1131, 1172, 1193], "permittivity_that_each_adds": [0.06, 0.03, 0.05, 0.02, 0.02, 0.02, 0.03, 0.03, 0.05, 0.01, 0.13, 0.12, 0.11, 0.02, 0.04, 0.07, 0.01, 0.01, 0.05, 0.18, 0.03, 0.07, 0.04, 0.01, 0.14, 0.09, 0.01, 0.01, 0.01, 0.02, 0.22, 0.18, 0.17, 0.0, 0.01, 0.04, 0.13, 0.02, 0.1], "other_optical_frequencies_cm-1": [71, 113, 119, 136, 153, 173, 196, 219, 245, 260, 291, 316, 326, 365, 392, 416, 456, 481, 491, 495, 511, 521, 589, 591, 674, 745, 771, 924, 989, 1030, 1067, 1093, 1130, 1200, 1213, 1240], "highest_polar_longitudinal_frequency_cm-1": 1283}, "structure": {"cell": {"a": 5.101, "b": 6.981, "c": 10.373, "alpha": 100.08, "beta": 92.05, "gamma": 91.64}, "sites": [["Pd", "1a", 0, 0, 0], ["Pd", "1g", 0, 0.5, 0.5], ["P", "2i", 0.2518, 0.3091, 0.2321], ["P", "2i", 0.4563, 0.0499, 0.8212], ["P", "2i", 0.4811, 0.33, 0.637], ["O", "2i", 0.1022, 0.2686, 0.1024], ["O", "2i", 0.1035, 0.2916, 0.3525], ["O", "2i", 0.1659, 0.0711, 0.842], ["O", "2i", 0.1902, 0.3652, 0.6297], ["O", "2i", 0.3566, 0.865, 0.0696], ["O", "2i", 0.365, 0.6779, 0.4821], ["O", "2i", 0.3872, 0.5176, 0.2419], ["O", "2i", 0.4895, 0.8672, 0.3092], ["O", "2i", 0.4984, 0.1746, 0.2295]], "relaxed_in": "r²SCAN", "starting_structure": "a guess, made by putting other elements into another crystal's structure, and relaxing or resizing it with learned potentials"}, "ground_state": {"method": "r²SCAN", "program": "dft", "energy_above_hull_meV_per_atom": 0, "magnetic_order": "ferromagnetic", "kind_of_order_is_decided_in_this_method": false}, "notes_on_the_results": {"notes": ["Of the 2.36 that the ions add to the mean permittivity, 0.22 comes from the vibration at 924 cm⁻¹ (kinetic energy 84% O and 16% P). The lowest vibration that adds 0.1 or more is at 269 cm⁻¹ (61% O and 31% Pd), and adds 0.13. The polar vibrations' mean frequency, weighted by what each adds and taken over inverse squares, is 364 cm⁻¹. That leaves out those under 127 cm⁻¹, which together add only 0.09.", "The lowest optical vibration's kinetic energy is 62% O and 38% P, and the highest one's 57% O and 43% P.", "Where the gap without exact exchange is narrow or closed, as it is here, HSE06's electronic permittivity can be far off.", "The structure's symmetry forbids piezoelectricity.", "For comparison, the crystal was relaxed again and calculated wholly in PBEsol, with a U of 3.5 eV on Pd. Its volume there is 1.0% larger. Its gap on the k-mesh is then 1.34 eV. That gives a mean electronic permittivity of 3.34 and a static one of 5.76, with the lowest vibration at 68 cm⁻¹. That relaxation, and any run in PBEsol with phonons or Berry phases, count in this record's times, but not in its values.", "The remaining notes are on the crystal's structure and ground state.", "The magnetic order is undecided, since the lowest states are too close to rank with confidence.", "Without a U, the gap in r²SCAN of a compound with moments on an open d shell can be several times too narrow."]}, "run_times": {"this_property": ["r²SCAN finite-difference Γ-point phonons with their ground state (26 atoms, 72 k-points, spin-polarised): 42 min on 16 vCPUs (Intel Xeon).", "r²SCAN single point with Berry-phase polarisation, 79 runs (26 atoms, 192 k-points, spin-polarised): 33 s to 2.5 min each on 16 vCPUs, summing to 99 min.", "HSE06 single point (26 atoms, 30 k-points, spin-polarised): 1.7 min on 16 vCPUs (Intel Xeon).", "HSE06 DFPT permittivity and Born charges with their ground state (26 atoms, 30 k-points, further k-points of its own for the field's response, spin-polarised): 12 min on 32 vCPUs (Intel Xeon).", "PBEsol+U single point, 3 runs (26 atoms, spin-polarised): from 9 s (30 k-points) to 23 s (120 k-points) on 16 vCPUs (AMD EPYC), summing to 42 s.", "PBEsol+U search for the lowest filling of the orbitals (26 atoms, 8 k-points, spin-polarised, light settings): 62 s on 4 vCPUs (AMD EPYC).", "PBEsol+U relaxation (26 atoms, 30 k-points, spin-polarised, 8 steps): 19 s on 16 vCPUs (AMD EPYC).", "PBEsol+U single point with band energies, 2 runs (26 atoms, 120 k-points, spin-polarised): 38 s (bands at 38 k-points) and 45 s (bands at 114 k-points) on 16 vCPUs (AMD EPYC).", "PBEsol+U DFPT Γ-point phonons, permittivity and Born charges with their ground state (26 atoms, 72 k-points, further k-points of its own for the field's response, spin-polarised): 9.6 min on 16 vCPUs (Intel Xeon).", "Together these used 48 vCPU-hours."]}}